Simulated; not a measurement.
{"formula": "NaCaFe2Cl8", "space_group": "P-1", "property": "refractive index and optical absorption", "method": {"name": "r²SCAN+U+rVV10 by independent particles, moved to HSE06's gap, without excitons, local fields, phonons or spin–orbit coupling", "program": "dft", "known_error": "Our tests don't cover a spectrum that fails its checks."}, "notes": ["In a magnet one shift for all transitions is crude, and those within an ion's own shell, which colour many such crystals, are missing.", "HSE06 can hold up moments and open a false gap in a compound that is really a metal, as many with one d electron or a mixed valence are.", "The remaining notes are on the crystal's structure and ground state.", "In our tests on five chlorides and bromides, the gap in r²SCAN with a U was up to 1.5 eV too narrow.", "r²SCAN+U+rVV10 can choose the wrong magnetic order, or give one to a crystal that really has none.", "With a U, an order of the d orbitals can distort a crystal far more than it really does."], "caution": "Some of these results are doubtful; see the notes after them.", "values": {"refractive_index_at_589_nm": null, "onset_of_direct_absorption_at_1_per_μm_eV": null}, "structure": {"cell": {"a": 6.379, "b": 6.409, "c": 8.9, "alpha": 87.44, "beta": 85.43, "gamma": 62.21}, "sites": [["Na", "1a", 0, 0, 0], ["Ca", "1b", 0, 0, 0.5], ["Fe", "2i", 0.2531, 0.3663, 0.7669], ["Cl", "2i", 0.0687, 0.628, 0.3299], ["Cl", "2i", 0.2533, 0.724, 0.7389], ["Cl", "2i", 0.2573, 0.2498, 0.0066], ["Cl", "2i", 0.4094, 0.9264, 0.343]], "relaxed_in": "r²SCAN+U+rVV10 (U = 2.5 eV on Fe)", "starting_structure": "a calculated one from the Alexandria database"}, "ground_state": {"method": "r²SCAN+U+rVV10", "program": "dft", "energy_above_hull_meV_per_atom": 119, "magnetic_order": "antiferromagnetic", "kind_of_order_is_decided_in_this_method": false}, "notes_on_the_results": {"notes": ["The unshifted direct gap is under 0.15 eV. The dipoles grow as one over that gap, and a shift doesn't shrink them, so the absorption near the edge can be far too high. So none of the figures in these notes is given as a value.", "Optical spectrum by independent particles, in the DFT code with r²SCAN+U+rVV10, without excitons, local fields, phonons or spin–orbit coupling. Every transition is moved up by 0.05 eV, which makes the least direct gap 0.19 eV, as in HSE06. The band gap in HSE06 is 0.16 eV, and without phonons nothing is absorbed between the two.", "The transition across r²SCAN+U+rVV10's least direct gap is weak: its Kane energy 2|p|²/m is 0.03 eV, as a mean over polarisations. No transition at that point up to 3.0 eV higher has a mean Kane energy of 1 eV. But absorption is strong just above that gap, from transitions at other k-points, so this one doesn't describe the edge, which is given no Kane energy.", "Averaged over polarisations, absorption reaches 1 per μm (10⁴ cm⁻¹) at 0.19 eV, which is 0.03 eV above the band gap of 0.16 eV, and 10 per μm at 0.23 eV. At 589 nm (2.10 eV) it is 3.0 per μm.", "Some polarisation reaches 1 per μm at 0.19 eV, and each has done so by 2.07 eV. But they don't all reach it at once until 2.28 eV, so no spread is given.", "Up to 7 eV, the mean ε₂, smoothed by 0.1 eV, has peaks of 0.40 at 1.4 eV, 0.60 at 2.2 eV and 1.2 at 4.4 eV.", "With the ions held, the mean permittivity is 15.99 in the static limit, for a long-wave index of 4.00 and a birefringence of 4.544. At 589 nm the mean refractive index is 1.79 (1.67 at 50° from b, 1.83 at 42° from b and 1.88 at 38° from a), with a birefringence of 0.209. That photon's energy lies above the direct gap, so the index there is the real part of a complex one, and can change fast with the wavelength. The mean index doesn't rise from 656 nm to 486, where it is 1.87 and 1.70, so it has no Abbe number.", "Sunlight (AM1.5G) offers 69.0 mA/cm² above the band gap of 0.16 eV, of which a film 500 nm thick on a mirror, with no reflection at its front, absorbs 30.5. With only the radiative loss of a perfect absorber with that gap, the film's efficiency would be 0.2%.", "The remaining notes are on the crystal's structure and ground state.", "The crystal's relaxation began in space group P-3 with 12 atoms in the primitive cell, and didn't keep that symmetry.", "The magnetic order is undecided, since the lowest states are too close to rank with confidence."]}, "run_times": {"this_property": ["HSE06 single point with band energies, 3 runs (24 atoms, 12 k-points, spin-polarised): from 62 s to 79 s (both of those: bands at 8 k-points) on 32 vCPUs (Intel Xeon), summing to 3.5 min.", "PBEsol+U single point, 2 runs (24 atoms, 6 k-points, spin-polarised): 12 to 27 s each on 4 vCPUs (Intel Xeon).", "PBEsol+U search for the lowest filling of the orbitals (24 atoms, 6 k-points, spin-polarised, light settings): 4.0 min on 4 vCPUs (Intel Xeon).", "r²SCAN+U+rVV10 single point with independent-particle optics (24 atoms, 160 k-points, 252 bands, k·p interpolation between the k-points, spin-polarised): 2.1 min on 16 vCPUs (AMD EPYC).", "r²SCAN+U+rVV10 single point with independent-particle optics (24 atoms, 160 k-points, 1 k-point for the optics, 61 empty bands, spin-polarised): 4.9 min on 16 vCPUs (Intel Xeon).", "Together these used 4.0 vCPU-hours."]}}